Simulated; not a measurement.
{"formula": "CaIn2Sn6", "space_group": "C2/m", "property": "plasma frequency and Fermi velocity", "method": {"name": "r²SCAN", "program": "The DFT code and BoltzTraP2 26.3.1", "known_error": "In our tests on 28 metals, its plasma frequencies missed the measured ones by 13% in the median and were mostly too high, most of all in the magnets Fe and FeSn, at 1.7 and 2.6 times the measured."}, "notes": ["BoltzTraP2 interpolated the bands from 14181 irreducible k-points. The sums over the Fermi surface are at 300 K, without spin–orbit coupling. The plasma frequency is Drude's, unscreened. All electrons are taken to have one mean free path λ, which isn't calculated. Correlations that make electrons heavier are left out.", "The remaining notes are on the crystal's structure and ground state.", "r²SCAN puts grey tin, the reference for Sn, about 0.1 eV per atom too far below white tin, the metal (against the real difference in Mehl et al., arXiv:2010.07168). So a metal's formation energy can be about 0.1 eV too high for each Sn atom, as our fit to measured intermetallics also finds, with a wide scatter. That changes its energy above the hull only where elemental Sn is a competing phase."], "structure": {"cell": {"a": 6.732, "b": 16.27, "c": 4.761, "beta": 108.87}, "sites": [["Ca", "2a", 0, 0, 0], ["In", "4h", 0, 0.1594, 0.5], ["Sn", "4i", 0.3645, 0, 0.6871], ["Sn", "8j", 0.1607, 0.3314, 0.8379]], "relaxed_in": "r²SCAN", "starting_structure": "a calculated one from the Alexandria database"}, "values": {"plasma_frequency_eV": 5.7, "rms_fermi_velocity_1e5_m_per_s": 8.96, "resistivity_times_mean_free_path_1e-16_ohm_m2": 14.4, "lowest_plasma_frequency_eV": 4.74, "highest_plasma_frequency_eV": 6.34, "resistivity_times_mean_free_path_along_best_axis_1e-16_ohm_m2": 11.7, "resistivity_times_mean_free_path_along_worst_axis_1e-16_ohm_m2": 19.2}, "ground_state": {"method": "r²SCAN", "program": "dft", "energy_above_hull_meV_per_atom": 142, "magnetic_order": "none"}, "notes_on_the_results": {"notes": ["The plasma frequency is 6.34 eV at 2° from the normal to the ab plane, 5.88 along b and 4.74 at 2° from a, with a root mean square of 5.70. On their own k-mesh, these sums have 0.42 states per eV and atom at the Fermi level.", "The resistivity times λ is 11.7 × 10⁻¹⁶ Ω m² at 2° from the normal to the ab plane, 14.2 along b and 19.2 at 2° from a, with a harmonic mean of 14.4."]}, "run_times": {"this_property": ["r²SCAN single point with band energies, 18 runs (9 atoms, 192 k-points): from 11 s (bands at 104 k-points) to 2.0 min (bands at 2,364 k-points) on 16 vCPUs, summing to 10 min.", "BoltzTraP2, band interpolation and Boltzmann transport, 4 runs (9 atoms): from 20 s (7 bands, 676 irreducible k-points) to 38 s (7 bands, 1,822 irreducible k-points) on 4 vCPUs, summing to 1.7 min.", "BoltzTraP2, band interpolation and Boltzmann transport, 2 runs (9 atoms, 7 bands): 79 s (5,110 irreducible k-points) and 13 min (14,181 irreducible k-points) on 32 vCPUs.", "Together these used 10 vCPU-hours."]}}